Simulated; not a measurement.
{"material": "amorphous SiO₂/largely crystalline HfO₂ with an oxide layer of Y, at 3.6×10¹⁴ cations/cm²", "family": "thinner and thicker dipole layers between amorphous silica and largely crystalline hafnia", "design": {"dopant": "Y", "codopant": null, "share": 50, "cations": 4}, "added_cations_1e14_per_cm2": {"Y": 3.63}, "method": "Learned potentials made this structure. NEP89 quenched the two films, and PET-MAD relaxed them, and then, with every mass set to 25 u, melted the middle of the stack at 5000 K, held it at 3200 K for 4.5 ps, cooled it to 1400 K in 9 ps and then to 100 K, and relaxed it. r²SCAN at 500 eV (PAW, Γ point, dipole correction) then relaxed it for up to 12 steps, towards 0.12 eV/Å. Atoms tagged 0 stayed where the potentials put them, and those tagged 2 moved as one body. The undoped stacks' and crystalline oxides' values were calculated beforehand in the DFT code, with the same PAW files. A threshold shift is the vacuum step of a blank, which is the same stack with a layer of HfO₂, less this stack's. The blank's layer has as many cations as this one. What HSE06 adds to the blank is taken from a blank with eight. No cell was tested for whether bonds still join the silica to the hafnia.", "check_against_measurements": "At this dose the method failed its check. With La, Al and Y, mean shifts from the blank were 0.165 V off, where predicting no shift gives 0.166, though the three came out in the measured order. From the stack with no layer, which wasn't the check's zero, they were 0.05 V off. The measured values were interpolated or scaled from other doses, and the other elements and quantities are unchecked at this one. Measured with Y alone, in other stacks: −0.14 V for 0.1 nm of its oxide, and −0.22 V for 0.7 nm (Zheng et al., IEEE Transactions on Electron Devices, 2022).", "limits": "There is no silicon channel, gate metal or fixed charge, and the layer was put at the interface by hand. The potentials have no explicit long-range electrostatics. PET-MAD's energies favour large dipoles more than r²SCAN's do, so it probably exaggerates differences between layers. The slab's free faces can set its gap. The melt's height is fixed by an assumed volume for each oxide, which the added thickness mostly repeats.", "note": "This is one small glass. Its step scatters from glass to glass by 0.6 to 1.2 V, depending on the layer, so only the mean of many is a prediction. A state's shares are as the DFT code divides it among the atoms, and another division would give other shares.", "zero_of_the_shifts": "The blank only adds HfO₂ to HfO₂, which should shift nothing, yet its vacuum step lies 0.21 ± 0.05 V from that of the stack with no layer, for an unknown cause. So the zero of these shifts is unsure by about that much, and those from the blank were mostly more negative than the measured ones. This layer's mean shift is negative from the blank and positive from the stack with no layer, so the calculation doesn't show which way it moves a threshold.", "threshold_shift_of_all_cells_V": {"mean": -0.165, "standard_error": 0.071, "cells": 128, "mean_from_the_stack_with_no_layer": 0.048}, "r2SCAN": {"vacuum_step_hafnia_less_silica_eV": -2.081, "slab_gap_eV": 4.233, "highest_filled_state_shares": {"O": 0.96, "Si": 0.03, "Hf": 0.0, "Y": 0.01}, "lowest_empty_state_shares": {"O": 0.4, "Si": 0.0, "Hf": 0.6, "Y": 0.0}, "threshold_shift_V": 0.294, "largest_force_left_eV_per_angstrom": 0.235, "dopants": {"Y": {"effective_coordination_number": 5.17, "oxygen_bond_angstrom": 2.263, "share_of_its_oxygens_on_Si": 0.45, "share_of_its_oxygens_on_Hf": 0.6}}, "Si_O_Si_bridges": 41, "oxygens_on_one_Si": 14, "O_O_bonds": 0}, "structure_from_the_learned_potentials": {"cell_angstrom": [10.5, 10.5, 28.0], "elements": "O O O O O Si Si O Si Si Si Si O O O O O O Si O O O Si O Si Si O Si Si O O O O O O Si O O O O Si O O O O Si Si Si O O O Si Si Si O O O O O O O Si O O O Si O O Si Si O O Hf O O O Hf Hf O O O O Hf O O Hf O O Hf O Hf O O O Hf O O O O O Hf Hf O O O O O O O Hf O O O O O O O Hf Hf Hf Hf O O O O O Hf O O Hf Hf O O Hf Hf O O Hf Hf O Hf Hf O O O Y Y O Y O O O O Y", "tags": "0001110111010010110000111011001110100011000101001010110000100111100011111221121121211121112222111222211222222112111211222111222222121121121112211111111111", "positions_angstrom": [[0.65, 7.372, 8.734], [7.923, 1.244, 8.963], [8.606, 9.774, 5.95], [2.094, 1.568, 14.162], [2.953, 9.606, 10.566], [7.636, 6.888, 10.113], [7.054, 9.508, 6.392], [6.51, 7.856, 10.713], [8.151, 2.837, 9.354], [6.34, 8.34, 12.242], [3.577, 5.791, 7.325], [3.571, 9.404, 12.036], [9.646, 9.429, 8.257], [1.666, 3.479, 5.398], [9.06, 7.605, 10.276], [0.365, 2.667, 7.496], [1.303, 1.009, 11.556], [2.879, 6.482, 11.625], [6.63, 6.561, 7.128], [2.725, 1.775, 7.019], [2.504, 6.864, 6.726], [7.392, 6.573, 8.572], [5.144, 10.335, 15.66], [2.297, 8.796, 12.943], [5.976, 3.006, 13.541], [6.426, 0.661, 8.7], [5.654, 0.557, 10.126], [6.215, 4.534, 11.018], [10.016, 9.482, 6.689], [9.395, 3.806, 5.625], [9.44, 3.031, 10.259], [7.496, 5.541, 10.975], [4.715, 8.309, 12.388], [0.58, 0.2, 6.506], [6.861, 9.915, 12.179], [1.262, 1.297, 7.509], [8.175, 3.65, 7.938], [7.003, 2.709, 5.699], [6.744, 3.288, 10.124], [4.825, 5.119, 10.424], [0.353, 3.848, 6.349], [1.536, 0.612, 8.938], [5.041, 6.431, 7.416], [4.326, 0.303, 12.388], [3.737, 4.37, 6.579], [2.382, 7.076, 13.08], [5.783, 1.675, 6.008], [3.136, 2.977, 6.014], [5.894, 4.314, 12.605], [4.432, 2.27, 5.281], [3.536, 9.17, 18.385], [7.929, 3.869, 6.352], [3.188, 5.292, 10.417], [1.541, 10.446, 10.407], [6.676, 9.743, 7.965], [6.801, 7.912, 6.223], [5.627, 1.62, 7.642], [6.175, 0.134, 5.566], [3.164, 7.024, 14.561], [0.434, 5.36, 6.966], [0.163, 8.031, 6.273], [10.158, 8.431, 9.44], [0.385, 9.319, 10.546], [7.174, 7.78, 13.476], [0.91, 6.475, 13.42], [0.928, 6.899, 7.179], [2.892, 5.455, 8.756], [7.207, 5.324, 6.241], [5.805, 0.581, 11.739], [2.979, 2.793, 14.622], [2.287, 4.065, 10.865], [2.338, 4.165, 14.034], [0.217, 2.204, 17.429], [1.523, 0.049, 20.706], [10.267, 8.155, 22.716], [3.13, 4.117, 18.608], [6.872, 7.662, 17.428], [3.27, 1.466, 21.19], [9.658, 0.686, 14.181], [10.247, 1.158, 19.096], [6.772, 0.096, 22.661], [1.408, 0.648, 16.942], [10.268, 6.714, 21.193], [10.209, 3.539, 15.969], [3.658, 9.772, 15.231], [4.082, 2.602, 17.693], [5.019, 7.829, 20.903], [5.478, 9.002, 16.617], [1.669, 9.969, 18.515], [5.649, 3.792, 17.884], [5.02, 9.302, 22.291], [8.531, 5.301, 20.707], [3.27, 0.097, 22.662], [8.516, 7.827, 20.905], [0.713, 4.969, 14.682], [3.404, 1.228, 19.041], [8.95, 1.443, 16.892], [6.766, 8.155, 22.719], [5.019, 2.58, 20.899], [6.771, 5.345, 22.662], [5.02, 4.052, 22.29], [1.481, 5.391, 18.545], [8.485, 6.504, 16.942], [10.272, 5.346, 22.666], [3.27, 5.347, 22.664], [3.27, 8.157, 22.717], [8.531, 0.049, 20.707], [1.522, 5.299, 20.707], [10.272, 0.095, 22.664], [10.168, 7.812, 16.9], [0.117, 3.861, 18.588], [8.52, 2.578, 20.904], [3.126, 6.571, 19.047], [10.043, 3.725, 13.483], [10.252, 9.19, 18.442], [1.519, 7.827, 20.906], [6.742, 6.305, 19.013], [3.555, 7.964, 16.286], [3.268, 6.717, 21.192], [6.767, 6.716, 21.193], [1.52, 9.302, 22.292], [4.979, 0.914, 16.892], [5.018, 6.636, 17.012], [10.203, 8.587, 15.096], [5.024, 0.053, 20.706], [10.272, 2.905, 22.714], [8.52, 9.301, 22.292], [6.768, 2.906, 22.715], [1.523, 2.578, 20.902], [1.522, 4.051, 22.291], [8.512, 0.02, 18.455], [3.272, 2.905, 22.716], [6.832, 9.049, 18.889], [4.826, 5.428, 18.63], [6.769, 1.468, 21.191], [10.297, 6.494, 19.011], [6.382, 0.124, 14.758], [8.523, 4.051, 22.291], [5.198, 10.256, 18.677], [6.818, 1.122, 19.038], [9.035, 2.466, 14.722], [10.271, 1.464, 21.19], [5.021, 5.302, 20.705], [2.798, 2.971, 16.25], [6.376, 1.882, 12.446], [0.608, 3.012, 11.559], [8.225, 9.459, 14.412], [1.693, 8.471, 16.904], [8.676, 5.009, 18.534], [8.256, 9.106, 16.788], [4.578, 2.711, 14.322], [0.908, 5.932, 16.581], [7.187, 3.088, 14.602], [1.294, 10.189, 14.661]]}, "structure_after_r2SCAN": {"cell_angstrom": [10.5, 10.5, 28.0], "elements": "O O O O O Si Si O Si Si Si Si O O O O O O Si O O O Si O Si Si O Si Si O O O O O O Si O O O O Si O O O O Si Si Si O O O Si Si Si O O O O O O O Si O O O Si O O Si Si O O Hf O O O Hf Hf O O O O Hf O O Hf O O Hf O Hf O O O Hf O O O O O Hf Hf O O O O O O O Hf O O O O O O O Hf Hf Hf Hf O O O O O Hf O O Hf Hf O O Hf Hf O O Hf Hf O Hf Hf O O O Y Y O Y O O O O Y", "tags": "0001110111010010110000111011001110100011000101001010110000100111100011111221121121211121112222111222211222222112111211222111222222121121121112211111111111", "positions_angstrom": [[0.65, 7.372, 8.734], [7.923, 1.244, 8.963], [8.606, 9.774, 5.95], [1.978, 2.087, 13.71], [3.07, 9.471, 10.295], [7.656, 6.946, 10.078], [7.054, 9.508, 6.392], [6.608, 8.065, 10.52], [8.216, 2.827, 9.35], [6.466, 8.506, 12.056], [3.577, 5.791, 7.325], [3.675, 9.29, 11.779], [9.646, 9.429, 8.257], [1.666, 3.479, 5.398], [9.11, 7.572, 10.279], [0.365, 2.667, 7.496], [1.493, 0.745, 11.6], [2.931, 6.434, 11.505], [6.63, 6.561, 7.128], [2.725, 1.775, 7.019], [2.504, 6.864, 6.726], [7.392, 6.573, 8.572], [5.387, 10.445, 15.21], [2.384, 8.766, 12.652], [5.841, 3.222, 13.527], [6.426, 0.661, 8.7], [5.548, 0.689, 10.054], [6.23, 4.59, 10.997], [10.016, 9.482, 6.689], [9.395, 3.806, 5.625], [9.548, 2.931, 10.217], [7.437, 5.671, 11.017], [4.862, 8.303, 12.237], [0.58, 0.2, 6.506], [6.849, 10.118, 11.987], [1.262, 1.297, 7.509], [8.175, 3.65, 7.938], [7.003, 2.709, 5.699], [6.889, 3.326, 10.225], [4.846, 5.035, 10.305], [0.353, 3.848, 6.349], [1.536, 0.612, 8.938], [5.041, 6.431, 7.416], [4.23, 0.25, 12.235], [3.737, 4.37, 6.579], [2.393, 7.084, 12.91], [5.783, 1.675, 6.008], [3.136, 2.977, 6.014], [5.814, 4.514, 12.588], [4.432, 2.27, 5.281], [3.828, 9.352, 17.889], [7.929, 3.869, 6.352], [3.212, 5.212, 10.366], [1.646, 10.304, 10.317], [6.676, 9.743, 7.965], [6.801, 7.912, 6.223], [5.627, 1.62, 7.642], [6.175, 0.134, 5.566], [3.241, 7.106, 14.324], [0.434, 5.36, 6.966], [0.163, 8.031, 6.273], [10.16, 8.418, 9.42], [0.435, 9.263, 10.526], [7.392, 7.963, 13.228], [0.838, 6.684, 13.159], [0.928, 6.899, 7.179], [2.892, 5.455, 8.756], [7.207, 5.324, 6.241], [5.684, 0.71, 11.653], [2.81, 3.21, 14.421], [2.353, 3.963, 10.869], [2.272, 4.614, 13.891], [0.531, 2.358, 16.888], [1.865, 0.15, 20.15], [10.61, 8.255, 22.16], [3.468, 4.253, 18.129], [7.164, 7.753, 16.902], [3.612, 1.566, 20.634], [9.746, 0.963, 13.621], [10.621, 1.271, 18.528], [7.114, 0.197, 22.105], [1.623, 0.684, 16.37], [10.61, 6.815, 20.637], [9.95, 3.811, 15.768], [3.9, 9.882, 14.805], [4.228, 2.741, 17.055], [5.361, 7.93, 20.347], [5.766, 9.143, 16.167], [1.904, 10.092, 17.992], [5.841, 3.849, 17.231], [5.362, 9.403, 21.735], [8.873, 5.401, 20.151], [3.612, 0.197, 22.106], [8.859, 7.927, 20.349], [0.471, 5.189, 14.361], [3.733, 1.416, 18.494], [9.24, 1.454, 16.361], [7.108, 8.256, 22.163], [5.361, 2.681, 20.343], [7.113, 5.446, 22.106], [5.362, 4.152, 21.734], [1.819, 5.518, 18.019], [8.796, 6.647, 16.34], [10.615, 5.446, 22.11], [3.612, 5.448, 22.108], [3.613, 8.257, 22.161], [8.873, 0.15, 20.151], [1.864, 5.4, 20.151], [10.614, 0.195, 22.108], [10.454, 7.994, 16.431], [0.533, 3.946, 18.129], [8.862, 2.678, 20.348], [3.491, 6.698, 18.469], [9.978, 3.806, 13.24], [10.485, 9.299, 18.008], [1.861, 7.928, 20.35], [7.098, 6.366, 18.44], [3.808, 8.112, 15.953], [3.61, 6.817, 20.636], [7.109, 6.817, 20.637], [1.862, 9.402, 21.736], [5.194, 1.049, 16.398], [5.336, 6.755, 16.485], [10.558, 8.926, 14.682], [5.367, 0.154, 20.15], [10.614, 3.005, 22.158], [8.862, 9.401, 21.736], [7.11, 3.007, 22.159], [1.865, 2.678, 20.346], [1.864, 4.151, 21.735], [8.817, 0.104, 17.933], [3.614, 3.006, 22.16], [7.132, 9.14, 18.378], [5.173, 5.494, 18.072], [7.111, 1.568, 20.635], [10.62, 6.609, 18.504], [6.69, 0.33, 14.428], [8.865, 4.152, 21.735], [5.518, 10.395, 18.139], [7.144, 1.23, 18.491], [8.944, 2.56, 14.488], [10.613, 1.565, 20.634], [5.363, 5.402, 20.149], [2.447, 3.16, 16.034], [5.986, 2.055, 12.432], [0.703, 2.822, 11.551], [8.516, 9.645, 14.032], [1.952, 8.443, 16.663], [9.101, 5.114, 17.893], [8.542, 9.223, 16.297], [4.457, 3.077, 14.456], [1.0, 6.048, 16.153], [7.101, 3.223, 14.508], [1.439, 10.498, 13.896]]}, "run_times": ["melt and quench of 2 cells with the learned potential PET-MAD, 64 runs (154 atoms): 2,004 to 4,438 s each on 4 vCPUs (AMD EPYC, Intel Xeon).", "r²SCAN relaxation, 128 runs (154 atoms): 98 to 738 s each on 16 vCPUs (AMD EPYC, Intel Xeon).", "HSE06 single point, 4 runs (154 atoms): 364 to 607 s each on 16 vCPUs (AMD EPYC)."]}